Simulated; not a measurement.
{"formula": "NH4Cl·NH3", "space_group": "Pca2_1", "property": "band gap", "method": {"name": "HSE06, without phonons or spin–orbit coupling, but for the values that name the coupling", "program": "dft", "known_error": "In our tests on crystals of molecules or rare-gas atoms, HSE06's gap was 2 to 4.6 eV narrower than our G₀W₀'s and 3.8 narrower than one measured band gap, though 0.3 above one edge of absorption."}, "notes": ["Coordinates of k are in the reciprocal axes of the conventional cell."], "caution": "The crystal's structure or ground state is in some doubt; see the notes after the results.", "values": {"band_gap_eV": 6.24, "gap_type": "indirect, but nearly direct", "valence_top_at": "zone-boundary point k = (0, 0.5, 0)", "conduction_bottom_at": "Γ", "least_direct_gap_eV": 6.26, "least_direct_gap_at": "Γ", "band_gap_with_spin_orbit_eV": 6.23}, "structure": {"cell": {"a": 9.318, "b": 6.128, "c": 8.767}, "sites": [["N", "4a", 0.1779, 0.0484, 0], ["N", "4a", 0.1815, 0.4189, 0.4028], ["H", "4a", 0.0887, 0.0934, 0.0594], ["H", "4a", 0.0926, 0.3812, 0.3379], ["H", "4a", 0.1451, 0.9534, 0.9112], ["H", "4a", 0.1497, 0.5087, 0.4963], ["H", "4a", 0.2381, 0.9515, 0.0694], ["H", "4a", 0.2511, 0.5112, 0.338], ["H", "4a", 0.2349, 0.2713, 0.4403], ["Cl", "4a", 0.0962, 0.7014, 0.7001]], "relaxed_in": "r²SCAN+rVV10", "starting_structure": "a calculated one from the Open Quantum Materials Database"}, "ground_state": {"method": "r²SCAN+rVV10", "program": "dft", "energy_above_hull_meV_per_atom": 10, "band_gap_eV": 5.23, "magnetic_order": "none"}, "notes_on_the_results": {"notes": ["The gap with spin–orbit coupling is HSE06's, less the 0.01 eV that the coupling takes from the gap in r²SCAN on this structure.", "The remaining notes are on the crystal's structure and ground state.", "The crystal's relaxation moved far from the starting structure."]}, "run_times": {"this_property": ["HSE06 single point with band energies (40 atoms, 12 k-points, bands at 8 k-points): 21 s on 16 vCPUs (Intel Xeon).", "r²SCAN single point (40 atoms, 24 k-points): 31 s on 4 vCPUs (Intel Xeon).", "r²SCAN single point (40 atoms, 72 k-points): 12 s on 16 vCPUs (Intel Xeon).", "r²SCAN single point with band energies, 2 runs (40 atoms, 24 k-points): 11 s (bands at 30 k-points) and 30 s (bands at 58 k-points) on 16 vCPUs (Intel Xeon).", "r²SCAN+SOC single point with band energies (40 atoms, 24 k-points, with a search for the band edges over many further k-points): 2.0 min on 16 vCPUs (Intel Xeon).", "Together these used 54 vCPU-minutes.", "Of these, the runs added for a study of the band edges with spin–orbit coupling (methods run: r²SCAN, r²SCAN+SOC) used 48 vCPU-minutes.", "A calculation may also rest on runs that weren't added for it."]}}